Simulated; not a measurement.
{"formula": "Rb2UCl6", "space_group": "P2_1/c", "property": "electric field gradients and quadrupole couplings", "method": {"name": "r²SCAN+U (U = 1 eV on uranium)", "program": "dft", "known_error": "In our tests on 74 crystals, none a known magnet or with a U, 83 quadrupole couplings lay typically 10% from the measured ones, but small ones can be far off, and in four salts with nearly degenerate d orbitals Fe's Mössbauer splittings were mostly 1.6 to 3 times too large."}, "notes": ["The gradients are for atoms at rest. Vzz is the tensor's principal value of largest size. A coupling is the size of eQVzz/h, for the isotope's tabulated quadrupole moment Q (Stone, IAEA, INDC(NDS)-0833, 2021). A site's number counts its element's sites in the structure's order.", "Spin–orbit coupling is left out, which can move the gradients at and beside U. In our tests it moved some heavy elements' by next to nothing, and Bi's in Bi₂Se₃ by over half.", "The gradients are those of the magnetic state, whose order, uneven filling of the orbitals or slight distortion can give a site a gradient or an asymmetry that the structure's symmetry forbids. Where it makes a site's atoms differ, the largest is given. An NQR line leaves out the hyperfine field of that order, which would split it.", "The remaining notes are on the crystal's structure and ground state.", "The ground state's moments on uranium are the spins alone, without the orbital moments that spin–orbit coupling brings. The real moments on uranium, and their order, may be quite different, or they may vanish.", "In our tests on UO₂, CeO₂ and CeF₃, the gap in r²SCAN+U was about 1 to 3 eV too narrow (against the measured gaps in Chen and Kaltsoyannis, J. Phys. Chem. C 126, 11426, 2022; Lukens et al., Chemical Science, 2023; and Itoh et al., Journal of Luminescence, 2009).", "With spin–orbit coupling a gap in r²SCAN+U is usually too narrow, so it needn't be nearer the real one than the gap without.", "r²SCAN+U can choose the wrong magnetic order, or give one to a crystal that really has none."], "caution": "The crystal's structure or ground state is in some doubt; see the notes after the results.", "values": {"sites": {"Rb": {"Vzz_1e21_V_per_m2": 0.83, "asymmetry": 0.67, "isotope": "87Rb", "quadrupole_coupling_size_MHz": 2.66, "highest_NQR_line_MHz": 1.43}, "U": {"Vzz_1e21_V_per_m2": null}, "Cl1": {"Vzz_1e21_V_per_m2": 2.77, "asymmetry": 0.45, "Vzz_axis": "towards a neighbouring U", "isotope": "35Cl", "quadrupole_coupling_size_MHz": 5.47, "highest_NQR_line_MHz": 2.82}, "Cl2": {"Vzz_1e21_V_per_m2": 3.4, "asymmetry": 0.57, "Vzz_axis": "towards a neighbouring U", "isotope": "35Cl", "quadrupole_coupling_size_MHz": 6.73, "highest_NQR_line_MHz": 3.54}, "Cl3": {"Vzz_1e21_V_per_m2": 2.81, "asymmetry": 0.35, "Vzz_axis": "towards a neighbouring U", "isotope": "35Cl", "quadrupole_coupling_size_MHz": 5.56, "highest_NQR_line_MHz": 2.84}}}, "structure": {"cell": {"a": 7.266, "b": 8.372, "c": 12.274, "beta": 123.25}, "sites": [["Rb", "4e", 0.2778, 0.0839, 0.7403], ["U", "2a", 0, 0, 0], ["Cl", "4e", 0.1597, 0.0261, 0.2494], ["Cl", "4e", 0.2133, 0.7265, 0.0461], ["Cl", "4e", 0.3405, 0.1642, 0.0372]], "relaxed_in": "r²SCAN+U (U = 1 eV on uranium)", "starting_structure": "a calculated one from the Alexandria database"}, "ground_state": {"method": "r²SCAN+U", "program": "dft", "energy_above_hull_meV_per_atom": 0, "magnetic_order": "ferromagnetic", "kind_of_order_is_decided_in_this_method": false}, "notes_on_the_results": {"notes": ["In 10²¹ V/m², Vzz comes out as +6.68 (asymmetry 0.66) at U. That isn't given as a value, since the f shell may be partly filled, and this calculation can't be relied on for which of its orbitals are filled.", "By Löwdin's projections, Cl1's p orbital along the axis of Vzz holds 1.75 electrons, and the two across it 1.85 each on average; Cl2's p orbital along the axis of Vzz holds 1.77 electrons, and the two across it 1.86 each on average; Cl3's p orbital along the axis of Vzz holds 1.76 electrons, and the two across it 1.86 each on average. These counts move charge from anions to cations, so they compare only between sites with like neighbours, and to about 0.03 electron. In our tests an imbalance of under 0.2 electron followed the gradient poorly.", "The remaining notes are on the crystal's structure and ground state.", "The magnetic order is undecided, since the lowest states are too close to rank with confidence. The spins lie 7.3 Å or more apart and hardly couple, so they would be paramagnetic at all but the lowest temperatures.", "The electrons with a U may settle in several states, and this is the lowest that a search found in this cell."]}, "run_times": {"this_property": ["r²SCAN+U single point with electric field gradients (18 atoms, 72 k-points, spin-polarised): 67 s on 16 vCPUs (Intel Xeon).", "r²SCAN+U single point (18 atoms, 72 k-points, spin-polarised): 1.9 min on 16 vCPUs (Intel Xeon).", "Together these used 47 vCPU-minutes."]}}